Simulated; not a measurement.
{"formula": "BaNb2As2", "space_group": "I4/mmm", "property": "Bader charges", "method": {"name": "r²SCAN, with Bader's analysis of the density", "program": "our DFT code", "known_error": "In our tests on over 100 crystals, our DFT code's and VASP's mean charges of an element differed by 0.01 e in the median, and by about 0.3 e at most, in perchlorates, where our DFT code's match a calculation with all the electrons."}, "notes": ["A Bader charge is not an oxidation state: in a salt it's usually smaller, and in an alloy it also counts how the atoms share the space.", "Our own script averages the atoms' charges, and gives any maximum of the density on a bond between two like atoms of a non-metal or metalloid to those atoms.", "Electrons between the atoms, as in an electride, count as an atom's unless the density has a maximum there."], "structure": {"cell": {"a": 4.066, "c": 14.307}, "sites": [["Ba", "2a", 0, 0, 0], ["Nb", "4d", 0, 0.5, 0.25], ["As", "4e", 0, 0, 0.3701]], "relaxed_in": "r²SCAN", "starting_structure": "a calculated one from the Alexandria database"}, "values": {"mean_charges_e": {"Ba": 1.33, "Nb": 0.77, "As": -1.43}, "mean_basin_volumes_Å3": {"Ba": 26.4, "Nb": 17.7, "As": 28.2}}, "ground_state": {"method": "r²SCAN", "program": "our DFT code", "energy_above_hull_meV_per_atom": 21, "magnetic_order": "none"}, "run_times": {"this_property": ["Our DFT code, r²SCAN single point with Bader charges (5 atoms, 800 k-points): 15 s on 4 vCPUs (AMD EPYC)."]}}